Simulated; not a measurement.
{"formula": "Ca2Zn6Sn3", "space_group": "P-62m", "property": "relaxed structure and formation energy", "method": {"name": "r²SCAN", "program": "dft", "known_error": "On alloys and other crystals with few anions or none in our tests, it missed measured formation enthalpies by 0.05 eV per atom and volumes by 1.5% on average. Its competing phases and elements may have used any of our builds. Put on one zero, their energies agreed within 0.13 meV per atom in nine of ten, but about one magnetic run in fifty ended in another state."}, "notes": ["A learned potential took the relaxation's first steps, and DFT finished it. No distortion of lower symmetry was looked for, except any that an order of spins or orbitals brings, so the crystal may be unstable against one.", "The values with spin–orbit coupling rest on a further run, with no atom moved. All the others leave it out.", "The hull is built from a list of measured and predicted phases of these elements, in the same method. Most of those were relaxed by a learned potential and then loosely by DFT, which in a few left the potential's cell as it was.", "The states at the Fermi level are averaged over about 0.1 eV.", "A label such as Zn1 counts that element's sites, in the structure's order.", "The formation energy is relative to fcc Ca, hcp Zn and grey Sn.", "Our list of phases has no other structure of this formula, so none was compared.", "r²SCAN puts grey tin, the reference for Sn, about 0.1 eV per atom too far below white tin, the metal (against the real difference in Mehl et al., arXiv:2010.07168). So a metal's formation energy can be about 0.1 eV too high for each Sn atom, as our fit to measured intermetallics also finds, with a wide scatter. That changes its energy above the hull only where elemental Sn is a competing phase."], "structure": {"cell": {"a": 7.943, "c": 4.358}, "sites": [["Ca", "2c", "1/3", "2/3", 0], ["Zn", "3f", 0.1807, 0, 0], ["Zn", "3g", 0.7119, 0, 0.5], ["Sn", "3g", 0.3736, 0, 0.5]], "relaxed_in": "r²SCAN", "before_relaxation": {"source": "a calculated one from the Open Quantum Materials Database", "space_group": "P-62m", "cell": {"a": 7.997, "c": 4.365}, "sites": [["Ca", "2c", "1/3", "2/3", 0], ["Zn", "3f", 0.1828, 0, 0], ["Zn", "3g", 0.7197, 0, 0.5], ["Sn", "3g", 0.3807, 0, 0.5]]}}, "values": {"formation_energy_eV_per_atom": -0.28, "energy_above_hull_meV_per_atom": 70, "cohesive_energy_eV_per_atom": 2.35, "band_gap_eV": 0.0, "states_at_fermi_level_per_eV_per_atom": 0.21, "unenhanced_sommerfeld_coefficient_mJ_per_K2_per_mol_of_atoms": 0.51, "density_g_per_cm3": 5.78, "volume_Å3_per_atom": 21.65, "magnetic_order": "none", "formation_energy_with_spin_orbit_eV_per_atom": -0.282, "band_gap_with_spin_orbit_eV": 0.0, "states_at_fermi_level_with_spin_orbit_per_eV_per_atom": 0.22, "dimensions_of_bonding": 3, "is_polar": false, "nearest_neighbours_Å": {"Zn–Zn": 2.49, "Zn–Sn": 2.66, "Ca–Sn": 3.32}, "neighbours": {"Ca": "6 Sn at 3.32 Å and 9 Zn (3 at 3.42 and 6 at 3.58 Å)", "Zn1": "6 Zn (2 at 2.49 and 4 at 2.96 Å), 2 Sn at 2.66 Å and 2 Ca at 3.42 Å", "Zn2": "3 Sn at 2.69 Å, 4 Zn at 2.96 Å and 4 Ca at 3.58 Å", "Sn": "5 Zn (2 at 2.66 and 3 at 2.69 Å) and 4 Ca at 3.32 Å"}, "lowest_mixture_of_other_formulas": [{"formula": "CaZnSn", "space_group": "P6_3mc", "share_of_atoms": 0.453, "formation_energy_eV_per_atom": -0.59, "structure_is_from": "the Materials Project"}, {"formula": "Ca4Zn51", "space_group": "R-3", "share_of_atoms": 0.425, "formation_energy_eV_per_atom": -0.196, "structure_is_from": "the Materials Project"}, {"formula": "Sn", "share_of_atoms": 0.122}], "energy_above_that_mixture_meV_per_atom": 70}, "notes_on_the_results": {"notes": ["No lower state came from starting with parallel spins."]}, "run_times": {"relaxation_and_ground_state": ["The learned potential PET-MAD, first guess at the structure, which DFT may not use (11 atoms): 12 s on 4 vCPUs (AMD EPYC).", "r²SCAN single point, 5 runs (11 atoms): from 8 s (200 k-points, light settings) to 25 s (588 k-points) on 4 vCPUs (AMD EPYC), summing to 89 s.", "r²SCAN relaxation (11 atoms, 225 k-points, 5 steps): 11 s on 16 vCPUs (AMD EPYC).", "r²SCAN single point with band energies (11 atoms, 225 k-points, bands at 116 k-points): 15 s on 16 vCPUs (AMD EPYC).", "r²SCAN single point with density of states (11 atoms, 112 k-points, 896-point k-mesh for the density of states): 27 s on 4 vCPUs (AMD EPYC).", "r²SCAN+SOC single point with density of states (11 atoms, 112 k-points, 896-point k-mesh for the density of states): 26 s on 16 vCPUs (AMD EPYC).", "Together these used 22 vCPU-minutes."]}}